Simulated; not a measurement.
{"formula": "Ca3Mn2O7", "space_group": "Cmcm", "property": "magnetic ordering temperature, exchange couplings and magnons", "method": {"name": "r²SCAN linear response, with a classical Monte Carlo", "program": "The DFT code and UppASD 6.0.2"}, "notes": ["The spins are turned slightly, with all the electrons free to relax, and the energy is mapped on E = −Σ J e·e over pairs of unit vectors, so a positive J favours parallel spins.", "The magnons are from linear spin-wave theory without anisotropy.", "The response leaves out the U with which the crystal was relaxed.", "The Curie–Weiss temperature is much rougher than an ordering temperature, and can have the wrong sign where couplings compete.", "A coupling's neighbours are the number of such pairs that an atom of its first site has, on average.", "With the same couplings, quantum spins S would have mean-field and Curie–Weiss temperatures (S + 1)/S times as large as these classical ones.", "The remaining notes are on the crystal's structure and ground state.", "In our tests on oxides, the gap in r²SCAN with a U missed measured ones by 0.5 eV on average, and was about as often too wide as too narrow.", "r²SCAN+U can choose the wrong magnetic order, or give one to a crystal that really has none."], "values": {"neel_temperature_K": 88, "mean_field_temperature_K": 159, "curie_weiss_temperature_K": -211, "model_keeps_the_order": true, "magnon_bandwidth_meV": 29, "fastest_magnon_speed_km_per_s": 11, "slowest_magnon_speed_km_per_s": 3.6, "mean_spins_with_what_they_induce_μB": {"Mn": 2.94}, "chief_couplings": [{"pair": "Mn–Mn", "distance_Å": 3.72, "neighbours": 2, "spins": "opposed", "J_meV": -11.4}, {"pair": "Mn–Mn", "distance_Å": 3.75, "neighbours": 2, "spins": "opposed", "J_meV": -8.2}, {"pair": "Mn–Mn", "distance_Å": 3.76, "neighbours": 1, "spins": "opposed", "J_meV": -8.8}, {"pair": "Mn–Mn", "distance_Å": 5.24, "neighbours": 2, "spins": "parallel", "J_meV": -1.2}, {"pair": "Mn–Mn", "distance_Å": 5.29, "neighbours": 2, "spins": "parallel", "J_meV": -1.3}, {"pair": "Mn–Mn", "distance_Å": 5.31, "neighbours": 4, "spins": "parallel", "J_meV": -0.9}, {"pair": "Mn–Mn", "distance_Å": 8.29, "neighbours": 4, "spins": "opposed", "J_meV": 0.07}, {"pair": "Mn–Mn", "distance_Å": 8.29, "neighbours": 2, "spins": "opposed", "J_meV": 0.0}]}, "measured": ["Measured on Ca3Mn2O7 (Cmc21): Néel temperature 120 K.", "Measured on Ca3Mn2O7 (Cmc21): Néel temperature 112 K (from the magnetic susceptibility, on a polycrystal)."], "structure": {"cell": {"a": 19.068, "b": 5.318, "c": 5.237}, "sites": [["Ca", "4c", 0, 0.2447, 0.25], ["Ca", "8g", 0.1854, 0.2387, 0.25], ["Mn", "8g", 0.0986, 0.7482, 0.25], ["O", "4c", 0, 0.683, 0.25], ["O", "8e", 0.0849, 0, 0], ["O", "8e", 0.3886, 0, 0], ["O", "8g", 0.1964, 0.7999, 0.25]], "relaxed_in": "r²SCAN+U (U = 1.7 eV on Mn)", "starting_structure": "a calculated one from the Materials Project"}, "ground_state": {"method": "r²SCAN+U", "program": "dft", "energy_above_hull_meV_per_atom": 10, "magnetic_order": "antiferromagnetic"}, "notes_on_the_results": {"notes": ["In this calculation it is an insulator.", "All of one atom's couplings add up to: Mn +41.0 meV. In such a sum each counts as positive where it favours this order. The model fades them out between 7 and 14 Å, and each sum is of the faded ones, though the chief couplings are given whole. In the model, parallel spins lie 48 meV per spin above this order, with the structure held.", "In the model this order is stable against every small turn, so no spiral, canting or other order lies lower.", "The response is on a k-mesh of 36 points, with a smearing of 0.05 eV.", "For Cr, Mn, Fe and Ni, r²SCAN's couplings are usually too strong (judging by Alaei et al., arXiv:2504.15764). Classical spins order too low, which partly hides that in the temperature."]}, "run_times": {"this_property": ["r²SCAN single point (48 atoms, 32 k-points, spin-polarised, light settings): 11 s on 16 vCPUs (AMD EPYC).", "r²SCAN single point with exchange couplings (48 atoms, 36 k-points, spin-polarised): 3.4 min on 16 vCPUs (Intel Xeon).", "UppASD, classical Heisenberg Monte Carlo temperature scan with the model's ground state and spin waves (8 spins and 676 couplings per cell, supercells of some thousands of spins): 4.4 min on 2 vCPUs (Intel Xeon).", "Together these used 65 vCPU-minutes."]}}